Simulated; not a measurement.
{"material": "amorphous Hf₅₀Zr₂₇Al₁₃Nb₁₀ oxide", "family": "amorphous high-κ oxides", "design": {"base": "Hf", "second": "Al", "second_percent": 13, "third": "Nb", "third_percent": 10, "fourth": "Zr", "fourth_percent": 27, "nitrogen": 0}, "nominal_atomic_percent": {"Al": 4.36, "Hf": 16.75, "Nb": 3.35, "O": 66.5, "Zr": 9.05}, "method": "One cell of this glass, which learned potentials quenched from the melt and DFT then relaxed. One cell's values scatter about the glass's. Springs kept the hot anions from pairing. So fast a quench leaves more disorder than a real glass has, and the composition may really crystallise or unmix. VASP then calculated the cells in r²SCAN+rVV10 at one k-point, without spin. A cell counts as relaxed if no force is over 0.15 eV/Å. A learned potential proposes how the ions follow a strain or a field, and directions in which it slides are pinned. That can leave one cell's modulus a fifth too high. The moduli are Voigt's averages, an upper bound. Neighbours are counted within 1.32 times the cation's usual distance to its three nearest anions, and their means are over the cations. The mean bond length averages each kind of bond's median. The formation energy is from the elements' crystals and molecules, whose runs had their own cutoff and k-meshes, with no correction. The electrons' responses are plain r²SCAN's. The spectrum is of independent electrons on a finer mesh, with the empty bands raised by HSE06's shift. Tauc's line is fitted where α is 30,000 to 200,000 per cm, and no gap is given where it ends well below the cells' lowest transitions. The index is at 633 nm, from ε∞ in a finite field, with that spectrum's dispersion.", "check_against_measurements": {"summary": "Against measurements on dense films and bulk glasses of oxides and oxynitrides, this method's mean error, and its root-mean-square error in a change, were: density 1% low and 5% (45 cases); Young's modulus 18% low and 21% (29 cases); index 1% high and 3% (34 cases); dielectric constant κ 3% low and 37% (76 cases); Tauc gap 13% low and 23% (31 cases, and 1 with no value). Over amorphous materials of all sorts, they were 1% high and 2% for 50 bond lengths, and 1% high and 13% for 53 coordination numbers. No formation energy or thermal conductivity was compared.", "properties": {"density": {"bar": "met", "least_change_taken_as_resolved": "12%"}, "Young's modulus": {"bar": "missed, with an error in a change of 21% (23% among films), against a bar of 11% and 64% for predicting no change", "least_change_taken_as_resolved": "26%"}, "refractive index": {"bar": "missed, with an error in a change of 4.1% among films, against a bar of 3.5% and 19% for predicting no change", "least_change_taken_as_resolved": "7%"}, "dielectric constant κ": {"bar": "missed, with an error in a change of 37% (45% among films), against a bar of 15% and 90% for predicting no change", "least_change_taken_as_resolved": "57%"}, "Tauc gap": {"bar": "missed, with an error in a change of 23%, against a bar of 9% and 39% for predicting no change", "least_change_taken_as_resolved": "26%"}, "mean bond length": {"bar": "missed, with an error in a change of 2.7% among films, against a bar of 2% and 22% for predicting no change", "least_change_taken_as_resolved": "4%"}, "mean coordination number": {"bar": "missed, with an error in a change of 13% (15% among films), against a bar of 10% and 69% for predicting no change", "least_change_taken_as_resolved": "17%"}}}, "atoms_in_the_cell": {"Al": 3, "Hf": 17, "Nb": 3, "O": 66, "Zr": 10}, "density_g_per_cm3": 7.263, "youngs_modulus_gpa": 141.742, "mean_coordination": 6.091, "mean_bond_length_angstrom": 2.079, "formation_energy_ev_per_atom": -3.572, "bulk_modulus_gpa": 121.908, "shear_modulus_gpa": 54.257, "failures": [], "structure_from_the_learned_potential": {"cubic_cell_side_angstrom": 10.71, "positions_angstrom": {"Al": [[6.448, 7.548, 7.698], [1.011, 3.815, 9.377], [7.958, 7.921, 10.498]], "Hf": [[10.077, 7.606, 2.385], [9.951, 6.699, 7.966], [2.725, 0.116, 4.532], [6.609, 3.113, 4.433], [6.394, 3.233, 0.723], [9.707, 4.454, 3.325], [8.142, 0.842, 6.923], [10.193, 0.06, 4.389], [9.899, 3.749, 6.543], [4.098, 2.391, 6.431], [3.873, 4.14, 3.11], [2.98, 7.432, 2.984], [6.932, 4.123, 8.125], [3.801, 5.521, 7.822], [4.986, 8.8, 5.25], [6.808, 0.082, 10.08], [4.428, 0.027, 1.426]], "Nb": [[3.672, 2.648, 10.072], [9.266, 4.949, 0.11], [4.635, 7.795, 10.627]], "O": [[6.534, 7.543, 5.858], [8.262, 7.846, 7.556], [6.611, 2.131, 2.582], [8.354, 2.71, 7.608], [8.526, 9.595, 10.235], [10.369, 7.319, 6.023], [7.09, 8.749, 3.846], [5.374, 3.509, 9.367], [3.995, 10.629, 6.286], [5.565, 6.799, 1.209], [8.683, 6.407, 3.76], [2.712, 6.799, 6.836], [8.95, 6.628, 9.859], [4.43, 3.689, 1.124], [3.325, 1.014, 2.753], [0.299, 8.173, 8.876], [2.989, 8.795, 4.565], [2.981, 0.944, 0.263], [9.75, 8.911, 3.784], [6.698, 0.241, 8.119], [8.64, 5.14, 7.44], [0.316, 8.407, 0.767], [7.754, 1.793, 10.596], [4.993, 10.371, 3.886], [2.877, 8.585, 9.695], [2.587, 6.587, 1.216], [2.804, 4.105, 8.969], [9.988, 1.658, 5.795], [3.783, 1.546, 8.391], [0.996, 7.125, 3.553], [3.895, 6.386, 9.692], [8.485, 3.777, 4.787], [10.248, 5.625, 1.658], [8.13, 7.529, 1.49], [9.789, 0.255, 8.146], [2.278, 1.754, 5.739], [0.98, 10.261, 5.665], [0.499, 2.849, 7.935], [0.491, 5.257, 7.16], [0.458, 5.528, 9.705], [5.837, 5.829, 7.755], [4.553, 2.77, 4.418], [5.341, 1.514, 0.145], [8.319, 3.912, 1.636], [1.828, 3.013, 0.048], [3.026, 5.686, 4.055], [10.046, 3.376, 10.306], [3.816, 8.839, 1.534], [8.887, 0.554, 2.809], [4.919, 9.858, 10.058], [6.45, 10.255, 1.434], [7.092, 1.219, 5.109], [6.044, 4.833, 3.318], [6.416, 7.86, 9.615], [1.058, 0.315, 3.204], [10.478, 2.76, 2.483], [6.005, 3.242, 6.505], [0.279, 4.484, 4.82], [4.903, 7.411, 3.737], [4.916, 8.567, 7.45], [2.179, 3.379, 2.752], [1.654, 10.56, 8.563], [3.38, 4.161, 6.458], [0.041, 0.74, 0.475], [8.687, 10.002, 5.718], [7.471, 4.546, 10.142]], "Zr": [[1.563, 7.192, 10.361], [8.521, 8.022, 5.397], [6.669, 6.822, 2.928], [6.964, 0.013, 3.375], [1.653, 1.772, 1.77], [10.602, 9.984, 9.692], [9.25, 1.794, 1.25], [3.706, 10.046, 8.35], [1.361, 6.169, 5.481], [0.872, 1.009, 7.111]]}}, "structure_relaxed_by_dft": {"cubic_cell_side_angstrom": 10.703, "positions_angstrom": {"Al": [[6.432, 7.538, 7.678], [1.005, 3.789, 9.373], [7.938, 7.91, 10.482]], "Hf": [[10.081, 7.591, 2.354], [9.935, 6.704, 7.932], [2.746, 0.129, 4.53], [6.572, 3.111, 4.449], [6.396, 3.242, 0.758], [9.675, 4.431, 3.323], [8.138, 0.824, 6.925], [10.206, 0.047, 4.367], [9.877, 3.746, 6.528], [4.098, 2.358, 6.445], [3.841, 4.137, 3.106], [2.974, 7.461, 2.99], [6.93, 4.112, 8.139], [3.807, 5.491, 7.809], [5.024, 8.797, 5.206], [6.82, 0.085, 10.108], [4.471, 0.067, 1.496]], "Nb": [[3.674, 2.638, 10.1], [9.272, 4.968, 0.1], [4.603, 7.801, 10.655]], "O": [[6.526, 7.482, 5.828], [8.241, 7.852, 7.531], [6.574, 2.108, 2.605], [8.334, 2.696, 7.591], [8.524, 9.577, 10.224], [10.354, 7.316, 5.991], [7.039, 8.722, 3.847], [5.387, 3.5, 9.381], [4.053, 10.684, 6.249], [5.541, 6.794, 1.215], [8.674, 6.396, 3.754], [2.707, 6.783, 6.845], [8.97, 6.651, 9.845], [4.401, 3.669, 1.121], [3.331, 1.085, 2.786], [0.339, 8.144, 8.844], [3.011, 8.806, 4.569], [3.002, 0.932, 0.308], [9.706, 8.913, 3.73], [6.693, 0.256, 8.141], [8.639, 5.126, 7.479], [0.324, 8.375, 0.738], [7.742, 1.814, 10.605], [4.994, 10.367, 3.814], [2.863, 8.647, 9.724], [2.664, 6.646, 1.18], [2.813, 4.094, 8.996], [9.965, 1.646, 5.782], [3.799, 1.536, 8.406], [0.998, 7.147, 3.527], [3.828, 6.441, 9.632], [8.453, 3.779, 4.803], [10.252, 5.601, 1.672], [8.117, 7.482, 1.474], [9.775, 0.219, 8.12], [2.268, 1.747, 5.737], [0.984, 10.245, 5.655], [0.484, 2.848, 7.924], [0.482, 5.257, 7.149], [0.438, 5.496, 9.698], [5.835, 5.821, 7.764], [4.521, 2.794, 4.433], [5.346, 1.513, 0.171], [8.32, 3.901, 1.648], [1.807, 2.96, 0.036], [3.009, 5.695, 4.048], [10.032, 3.365, 10.309], [3.844, 8.869, 1.567], [8.895, 0.596, 2.818], [4.934, 9.85, 10.079], [6.494, 10.251, 1.452], [7.029, 1.232, 5.138], [6.03, 4.791, 3.25], [6.393, 7.831, 9.609], [1.085, 0.266, 3.18], [10.471, 2.742, 2.504], [5.973, 3.275, 6.515], [0.26, 4.478, 4.813], [4.887, 7.374, 3.735], [4.937, 8.595, 7.412], [2.136, 3.418, 2.727], [1.658, 10.57, 8.553], [3.324, 4.122, 6.479], [0.056, 0.717, 0.468], [8.623, 10.017, 5.633], [7.471, 4.553, 10.16]], "Zr": [[1.601, 7.17, 10.29], [8.51, 8.006, 5.367], [6.663, 6.792, 2.931], [7.013, 0.016, 3.406], [1.652, 1.765, 1.785], [10.622, 9.953, 9.686], [9.273, 1.806, 1.223], [3.73, 10.062, 8.36], [1.37, 6.146, 5.468], [0.854, 1.002, 7.096]]}}, "run_times": ["melt and quench on the learned potential PET-MAD-S 1.6 (with VASP's single points, to correct its pressure), 6 runs (99 to 102 atoms): 5,184 to 6,758 s each on 4 vCPUs (AMD EPYC, Intel Xeon).", "r²SCAN+rVV10 relaxation in VASP, 6 runs (99 to 102 atoms): 415 to 1,597 s each on 16 vCPUs (AMD EPYC, Intel Xeon).", "r²SCAN response to a field in VASP, 4 runs (101 to 102 atoms): 1,409 to 2,681 s each on 16 vCPUs (AMD EPYC, Intel Xeon).", "r²SCAN+rVV10 force constants in VASP, 4 runs (101 to 102 atoms): 497 to 867 s each on 16 vCPUs (AMD EPYC).", "r²SCAN+rVV10 elastic constants in VASP, 6 runs (99 to 102 atoms): 1,110 to 1,604 s each on 16 vCPUs (AMD EPYC).", "HSE06 levels in VASP, 4 runs (101 to 102 atoms): 192 to 294 s each on 16 vCPUs (AMD EPYC, Intel Xeon).", "r²SCAN optical spectrum in VASP, 4 runs (101 to 102 atoms): 712 to 1,448 s each on 16 vCPUs (AMD EPYC, Intel Xeon)."]}